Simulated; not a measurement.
{"formula": "NbSe3", "space_group": "P2_1/m", "property": "band gap", "method": {"name": "HSE06, without phonons or spin–orbit coupling", "program": "dft", "known_error": "In our tests HSE06 closed several narrow gaps, of up to 0.3 eV, and an optical one of 0.75 eV. A zero can also be false where the real crystal has a lower symmetry."}, "notes": ["The calculation keeps the crystal's symmetry, so it could miss a gap that needs orbitals or charges to order, or atoms to pair.", "The remaining notes are on the crystal's structure and ground state.", "A crystal with this formula and space group has been made, but this one began from another, predicted structure, and needn't have the same arrangement of atoms."], "structure": {"cell": {"a": 5.295, "b": 3.477, "c": 9.373, "beta": 97.99}, "sites": [["Nb", "2e", 0.2095, 0.25, 0.3335], ["Se", "2e", 0.0734, 0.25, 0.8299], ["Se", "2e", 0.5891, 0.25, 0.8311], ["Se", "2e", 0.738, 0.25, 0.4514]], "relaxed_in": "r²SCAN+rVV10", "starting_structure": "a calculated one from the Alexandria database"}, "values": {"band_gap_eV": 0.0}, "ground_state": {"method": "r²SCAN+rVV10", "program": "dft", "energy_above_hull_meV_per_atom": 29, "band_gap_eV": 0.0, "magnetic_order": "none"}, "notes_on_the_results": {"notes": ["The remaining notes are on the crystal's structure and ground state.", "The crystal lies 29 meV per atom above another structure of this formula, a measured one (COD 1009037) in space group P2_1/m too but with its atoms arranged differently."]}, "run_times": {"this_property": ["HSE06 single point with band energies (8 atoms, 80 k-points, bands at 9 k-points): 2.2 min on 16 vCPUs (AMD EPYC).", "HSE06 single point (8 atoms, 80 k-points): 51 s on 16 vCPUs (AMD EPYC).", "Together these used 49 vCPU-minutes."]}}